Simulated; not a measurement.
{"formula": "Sr2NbWO6", "space_group": "Fm-3m", "property": "band gap", "method": {"name": "HSE06, without phonons or spin–orbit coupling", "program": "dft", "known_error": "In our tests HSE06 left no gap in two magnets that are measured to have one of about 1 eV or more."}, "notes": ["The calculation keeps the crystal's symmetry, so it could miss a gap that needs orbitals or charges to order, or atoms to pair.", "Spin–orbit coupling, which is left out, can open a gap in a partly filled 4d or 5d shell.", "An atomic sphere holds only a third to three quarters of a 4d or 5d ion's spin.", "The remaining notes are on the crystal's structure and ground state.", "The gap in r²SCAN+U may be too narrow, but a U on Mo or W can also open a gap in a crystal that is really a metal.", "The magnetic orders were compared without spin–orbit coupling, which is strong on W, and can change which is lowest.", "r²SCAN+U can choose the wrong magnetic order, or give one to a crystal that really has none."], "caution": "The crystal's structure or ground state is in some doubt; see the notes after the results.", "values": {"band_gap_eV": 0.0, "sizes_of_the_largest_moments_within_atomic_spheres_μB": {"W": 1.1}}, "structure": {"cell": {"a": 8.089}, "sites": [["Sr", "8c", 0.25, 0.25, 0.25], ["Nb", "4a", 0, 0, 0], ["W", "4b", 0.5, 0.5, 0.5], ["O", "24e", 0.2448, 0, 0]], "relaxed_in": "r²SCAN+U (U = 3 eV on W)", "starting_structure": "a calculated one from the Materials Project"}, "ground_state": {"method": "r²SCAN+U", "program": "dft", "energy_above_hull_meV_per_atom": 69, "band_gap_eV": 0.55, "band_gap_with_spin_orbit_eV": 0.56, "magnetic_order": "antiferromagnetic"}, "notes_on_the_results": {"notes": ["The valence and conduction bands overlap, by at least 0.14 eV.", "The remaining notes are on the crystal's structure and ground state.", "The lowest calculated mixture of competing phases rests on the fitted energy of W, with which that metal's compounds are usually off by 0.1 eV for each of its atoms, and seldom by over 0.3. Alloys and other metal-rich compounds of W are left out in r²SCAN+U, and one of them might lower the mixture."]}, "run_times": {"this_property": ["HSE06 single point, 2 runs (20 atoms, 32 k-points, spin-polarised): 26 to 47 s each on 16 vCPUs (AMD EPYC).", "PBEsol+U single point (20 atoms, 8 k-points, spin-polarised): 9 s on 4 vCPUs (AMD EPYC).", "Together these used 20 vCPU-minutes."]}}